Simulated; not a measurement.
{"formula": "Na5Er4Si4O16F", "space_group": "I-4", "property": "relaxed structure and formation energy", "method": {"name": "r²SCAN", "program": "our DFT code", "known_error": "On compounds of trivalent lanthanides with 4f in the core in our tests, it missed measured volumes by 1.5% and five formation enthalpies by 0.1 eV per atom on average."}, "notes": ["A learned potential took the relaxation's first steps, and DFT finished it. No distortion of lower symmetry was looked for, except any that an order of spins or orbitals brings, so the crystal may be unstable against one.", "The hull is built from a list of measured and predicted phases of these elements, in the same method. Most of those were relaxed by a learned potential and then loosely by DFT, which in a few left the potential's cell as it was.", "A label such as Na1 counts that element's sites, in the structure's order.", "Our list of phases has no other structure of this formula, so none was compared.", "Er is calculated as trivalent, with its 4f electrons held in the core, so their moment and levels are left out. Its PAW file is pslibrary's, regenerated with an added f projector that was set by agreement with VASP.", "The gap in r²SCAN is usually too narrow, but the 4f levels that are left out, above all Pr's and Tb's, can really lie inside a wide gap, and make the real one narrower still."], "structure": {"cell": {"a": 11.447, "c": 5.369}, "sites": [["Na", "2a", 0, 0, 0], ["Na", "8g", 0.0893, 0.3948, 0.4906], ["Er", "8g", 0.1151, 0.8185, 0.4755], ["Si", "8g", 0.1043, 0.2469, 0.9885], ["O", "8g", 0.0331, 0.2057, 0.7409], ["O", "8g", 0.0489, 0.1852, 0.2339], ["O", "8g", 0.1107, 0.3882, 0.0163], ["O", "8g", 0.2038, 0.7623, 0.071], ["F", "2b", 0, 0, 0.5]], "relaxed_in": "r²SCAN", "before_relaxation": {"source": "a calculated one from the Materials Project", "space_group": "I-4", "cell": {"a": 11.598, "c": 5.419}, "sites": [["Na", "2a", 0, 0, 0], ["Na", "8g", 0.0896, 0.395, 0.4927], ["Er", "8g", 0.1153, 0.8178, 0.4766], ["Si", "8g", 0.1038, 0.2464, 0.9892], ["O", "8g", 0.033, 0.2042, 0.7424], ["O", "8g", 0.049, 0.1868, 0.2374], ["O", "8g", 0.11, 0.3876, 0.0128], ["O", "8g", 0.2028, 0.763, 0.0671], ["F", "2b", 0, 0, 0.5]]}}, "values": {"formation_energy_eV_per_atom": -3.223, "energy_above_hull_meV_per_atom": 3, "band_gap_eV": 5.73, "gap_is_direct": false, "least_direct_gap_eV": 5.78, "density_g_per_cm3": 5.53, "volume_Å3_per_atom": 11.72, "magnetic_order_without_4f_moments": "none", "dimensions_of_bonding": 3, "is_polar": false, "nearest_neighbours_Å": {"Si–O": 1.62, "Er–O": 2.23, "Na–O": 2.3, "Er–F": 2.46}, "neighbours": {"Na1": "8 O (4 at 2.53 and 4 at 2.76 Å) and 2 F at 2.68 Å", "Na2": "7 O at 2.30 to 2.83 Å [1 more O at 3.18 Å]", "Er": "7 O at 2.23 to 2.48 Å and 1 F at 2.46 Å", "Si": "4 O (1 at 1.62, 2 at 1.63 and 1 at 1.64 Å) [SiO₄ tetrahedron, angles 103 to 113°]", "O1 and O2": "1 Si at 1.62 to 1.63 Å, 2 Er at 2.23 to 2.32 Å and 2 Na at 2.53 to 2.81 Å", "O3": "1 Si at 1.63 Å, 4 Na at 2.30 to 2.83 Å and 1 Er at 2.38 Å", "O4": "1 Si at 1.64 Å, 1 Na at 2.30 Å and 2 Er at 2.33 and 2.48 Å", "F": "4 Er at 2.46 Å and 2 Na at 2.68 Å"}, "shortest_distances_of_other_pairs_Å": {"Er–Si": 2.92, "Na–Si": 3.05, "Na–Na": 3.16, "Na–Er": 3.38, "Er–Er": 3.49}, "lowest_mixture_of_other_formulas": [{"formula": "NaErSiO4", "space_group": "Pnma", "share_of_atoms": 0.933, "formation_energy_eV_per_atom": -3.246, "structure_is_by_analogy": true}, {"formula": "NaF", "space_group": "Fm-3m", "share_of_atoms": 0.067, "formation_energy_eV_per_atom": -2.951, "structure_is_from": "the Materials Project"}], "energy_above_that_mixture_meV_per_atom": 3}, "notes_on_the_results": {"notes": ["The formation energy is relative to bcc Na, hcp Er (with weak ferromagnetic 5d moments in r²SCAN; another order or stacking of that metal may lie slightly lower), diamond Si, O₂ molecules and F₂ molecules.", "The relaxed crystal is itself among the listed phases, one from the Materials Project, and the Materials Project or the COD lists a sample in its space group.", "Formation energies here have false steps from one lanthanide to the next. In our tests against measurement, and relative to La₂O₃, the sesquioxides in plain r²SCAN are bound too weakly by 0.4 eV for each Pr, 0.25 for Nd and 0.1 for Sm, and too strongly for Tb to Tm. The energy above the hull mostly cancels these steps. These calculations overstate the lanthanides' contraction. In our r²SCAN tests against measured cells, insulators' volumes were typically 2% too large with Pr or Nd and 1 to 2% too small with Dy to Tm, against 0.5% too large with Y, La or Lu.", "No moments survive from a start with parallel spins.", "The band gap is indirect, from a point near k = (0, 0, 0.18) to Γ. At their nearest, the two edges' k-points lie 0.21 Å⁻¹ apart. The least direct gap lies at Γ. Here k is in the reciprocal axes of the conventional cell."]}, "run_times": {"relaxation_and_ground_state": ["The learned potential PET-OMat, first guess at the structure, which DFT may not use (30 atoms): 8 s on 4 vCPUs (AMD EPYC).", "Our DFT code, r²SCAN single point (30 atoms, 24 k-points, spin-polarised): 56 s on 4 vCPUs (Intel Xeon).", "Our DFT code, r²SCAN single point (30 atoms, 160 k-points): 15 s on 16 vCPUs (Intel Xeon).", "Our DFT code, r²SCAN relaxation (30 atoms, 24 k-points, 6 steps): 25 s on 16 vCPUs (Intel Xeon).", "Our DFT code, r²SCAN single point with band energies (30 atoms, 24 k-points, bands at 37 k-points): 44 s on 16 vCPUs (Intel Xeon).", "Our DFT code, r²SCAN single point with band energies (30 atoms, 24 k-points, bands at 9 k-points): 30 s on 4 vCPUs (Intel Xeon).", "Together these used 29 vCPU-minutes."]}}